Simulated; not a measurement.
{"formula": "AlSiO3", "space_group": "P-31m", "property": "point defect", "of": {"defect": "Al vacancy"}, "method": {"name": "HSE06 supercell at one k-point, with the atoms held where r²SCAN left them after a search in PBEsol, and corrected for its size", "program": "VASP 6.6.1, with our DFT code for the band gap and the permittivities, and pydefect 0.10.1 for the correction"}, "notes": ["Charges from +3 to −3 were calculated, in a supercell of 80 atoms whose images lie 9.9 Å apart. There, at one mean-value k-point, away from Γ, VASP relaxed 31 defect structures with PBEsol, and then, with r²SCAN, the best at each charge that the defect held. A relaxation stops, often at its first step in the second functional, once it is predicted to gain under 4 meV more in the first or 8 meV in the second, and that gain is counted. One that runs out of steps may have up to 50 meV left. The size correction (after Kumagai and Oba) uses a static permittivity of 6.7 to 6.8 by axis.", "Only the nearest neighbours are listed, so longer bonds may be left out.", "The remaining notes are on the crystal's structure and ground state.", "The gap in r²SCAN is typically 20 to 30% too narrow, by our tests."], "caution": "Some of these results are doubtful; see the notes after them.", "values": {"host_band_gap_eV": 6.81, "stable_charges": null, "transition_levels": [{"charges": "+1/-3", "above_valence_band_eV": null, "below_conduction_band_eV": null}]}, "structure": {"cell": {"a": 4.712, "c": 5.587}, "sites": [["Al", "2c", "1/3", "2/3", 0], ["Si", "2e", 0, 0, 0.292], ["O", "6k", 0.33, 0, 0.1871]], "relaxed_in": "r²SCAN", "starting_structure": "a calculated one from the Alexandria database"}, "ground_state": {"method": "r²SCAN", "program": "our DFT code", "energy_above_hull_meV_per_atom": 82, "magnetic_order": "none"}, "notes_on_the_results": {"notes": ["VASP then ran HSE06 on five of the defect's structures and on the perfect cell, with the atoms held. Those are the states that were stable in r²SCAN or might become so, and the hybrid hasn't tested any other charge. The valence-band top is the perfect cell's highest level, moved by r²SCAN's step from its k-point to the true top, and the gap of 6.8 eV is HSE06's by our DFT code.", "As the Fermi level rises through the gap, the defect's charge seems to go from +1 to −3. (+1/−3) isn't settled: at a charge of −2, the search for a trapped hole found only one that has at most a quarter of its orbital on any one atom, and whose depth this method can't give. Such a carrier can still be a small polaron that one atom shares with its neighbours. By r²SCAN or r²SCAN+rVV10, with the self-interaction taken out, most that we examined had over two thirds of their orbital on seven atoms. Whatever that state's energy, the charges −1 and −3 cross 2.16 eV above the valence-band top and 4.66 eV below the conduction-band bottom. The charge of +1 may not be stable at all, since the state at a charge of −2 may lie lower.", "Counting from the valence-band top, the study from r²SCAN's energies, in the same gap, has (+2/+1) at 0.05 eV; (+1/−3) unsettled at 2.72 eV. Not all of that study's levels are settled.", "At a charge of +1, one O atom nearby moves 1.8 Å away from the site, and then has 2 Si at 1.57 to 1.63 Å, while 3 other O atoms move 1.0 to 1.8 Å, and 8 atoms have between them formed 4 O–Si bonds of 1.62 to 1.76 Å. At a charge of −3, its 6 nearest O (at first 1.89 Å away) move about 0.2 Å outwards.", "These further numbers aren't settled. By HSE06's own states, at +2, +1, 0, −1 and −3, (+1/−3) lies 2.80 eV above the valence-band top.", "The study in r²SCAN has these doubts, which the hybrid hasn't tested. Two or more of the vacancy's holes can bond the anions around it in many ways, and the search began from few of those. In our tests on cations' vacancies a wider one lowered some states by over 1 eV, and changed the stable charges of 25 of 38, mostly by adding a positive one low in the gap. So at the charges that hold that many holes the energy may be too high, and a stable charge or a level may be missing or wrong.", "HSE06 often makes so wide a gap too narrow, by a few tenths of an eV or, in the widest, by over 2 eV, so levels may lie further from one edge or both than is given, and one just inside the true gap may be missed."], "on_the_method": {"known_error": "This sort of defect wasn't checked systematically, but donors' levels deeper than 0.1 eV were 0.3 eV from measured ones on average, and anion vacancies' 0.5 eV."}}, "run_times": {"this_property": ["Our DFT code, r²SCAN single point (10 atoms, 100 k-points): 5 s on 4 vCPUs (AMD EPYC).", "Our DFT code, HSE06 single point with band energies (10 atoms, 4×4×4 k-mesh, bands at 5 k-points): 12 s on 16 vCPUs (AMD EPYC).", "Our DFT code, r²SCAN single point with band energies (10 atoms, 6×6×6 k-mesh, bands at 4 k-points): 6 s on 4 vCPUs (AMD EPYC).", "Our DFT code, r²SCAN DFPT Γ-point phonons, permittivity and Born charges with their ground state (10 atoms, 100 k-points, further k-points of its own for the field's response): 13 s on 16 vCPUs (AMD EPYC).", "pydefect, finite-size charge corrections, 54 runs: 2 to 5 s each on 4 vCPUs, summing to 2.9 min.", "Its runs, timed or not, include those on the perfect crystal, and the semilocal search for the defect's structures."]}}